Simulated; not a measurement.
{"formula": "MnAu8Ga2", "space_group": "P-1", "property": "orbital make-up of the electronic states", "method": {"name": "r²SCAN, with Löwdin's projections of the states", "program": "our DFT code", "known_error": "In our tests on 61 crystals, our DFT code and VASP agreed within 0.05 eV on a centre and 1 point on a share nine times in ten, but another choice of orbitals often changes a share by 10 to 60% of itself, and typically moves a centre by 0.1 eV, or by 0.3 for an early metal's d and 0.7 for a metal's p."}, "notes": ["Our DFT code projects the states on free atoms' orbitals, made orthogonal by Löwdin's method, and our own script averages over energy, so counts and shares are approximate.", "A shell's centre is the mean energy of the middle 80% of its filled states, over all its element's atoms, and its marks are the means around their 10% and 90% points. Its count includes its share of the bonds, so a formally empty shell has one too.", "Energies are from the Fermi level, and states are counted down to −12 eV, or −17 for Ga 4s and Ga 4p. A shell may have gaps between its marks, so its centre is a mean and needn't be a level. Weight in a distant band can pull a mark far out, and the centre too.", "Densities of states are of both spins, and are converged to about 5%, except beside narrow peaks and in dips. Those at the Fermi level are averaged over about 0.1 eV, so beside a steep edge they take in its tail.", "These states are calculated without spin–orbit coupling, which would split Au 5d.", "The remaining notes are on the crystal's structure and ground state.", "r²SCAN can give a metal moments that are too large, or that the real one lacks, and can choose the wrong order."], "caution": "Some of these results are doubtful; see the notes after them.", "values": {"filled_shells": {"Mn 3d": {"electrons_per_atom": 5.4, "centre_eV": -3.66, "lower_mark_eV": -5.7, "upper_mark_eV": -2.2}, "Au 5d": {"electrons_per_atom": 9.7, "centre_eV": -4.75, "lower_mark_eV": -6.5, "upper_mark_eV": -2.9}, "Ga 4s": {"electrons_per_atom": 1.4, "centre_eV": -6.97, "lower_mark_eV": -9.8, "upper_mark_eV": -1.1}, "Ga 4p": {"electrons_per_atom": 2.5, "centre_eV": -4.25, "lower_mark_eV": -7.5, "upper_mark_eV": -0.7}}, "states_at_the_fermi_level_per_eV_per_atom": 0.26, "mean_states_per_eV_per_atom_in_ranges_from_the_fermi_level": {"−1.5 to 0 eV": 0.3, "−0.3 to 0 eV": 0.27, "0 to 0.3 eV": 0.25, "0 to 1.5 eV": 0.3}, "shares_at_the_fermi_level_percent": {"Ga 4p": 24, "Au 5d": 20, "Mn 3d": 8, "Ga 4s": 7, "the rest": 42}, "states_at_the_fermi_level_per_eV_per_atom_of_its_element": {"Mn 3d": 0.23, "Au 5d": 0.07, "Ga 4s": 0.098, "Ga 4p": 0.34}}, "structure": {"cell": {"a": 4.853, "b": 6.149, "c": 7.399, "alpha": 109.13, "beta": 106.62, "gamma": 98}, "sites": [["Mn", "1a", 0, 0, 0], ["Au", "2i", 0.1817, 0.962, 0.3792], ["Au", "2i", 0.2124, 0.4402, 0.3359], ["Au", "2i", 0.2895, 0.648, 0.044], ["Au", "2i", 0.3775, 0.8661, 0.7672], ["Ga", "2i", 0.2652, 0.3774, 0.6809]], "relaxed_in": "r²SCAN", "starting_structure": "a calculated one from the Alexandria database"}, "ground_state": {"method": "r²SCAN", "program": "our DFT code", "energy_above_hull_meV_per_atom": 32, "magnetic_order": "ferromagnetic", "kind_of_order_is_decided_in_this_method": false}, "notes_on_the_results": {"notes": ["Within 1.5 eV of the Fermi level the density of states, per eV and atom and averaged over about 0.1 eV, is highest (0.47) at the upper end of that range. Within 1.5 eV of the Fermi level it is lowest (0.24) at +0.25 eV.", "The rest of the states lies in shells that aren't named, such as most elements' outer s, or in no orbital, as between the atoms. At the Fermi level it is so large that the named shells are a poor description. Most metals' empty p shells aren't projected on, so their neighbours' counts and shares take in part of that weight.", "The remaining notes are on the crystal's structure and ground state.", "The magnetic order is undecided, since the lowest states are too close to rank with confidence."]}, "run_times": {"this_property": ["Our DFT code, r²SCAN single point with density of states (11 atoms, 336 k-points, 1,800-point k-mesh for the density of states, spin-polarised): 15 min on 16 vCPUs (Intel Xeon)."]}}